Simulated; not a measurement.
{"formula": "Li3Mg2PuO6", "space_group": "C2/m", "property": "relaxed structure and formation energy", "method": {"name": "r²SCAN+U (U = 1 eV on Pu)", "program": "dft", "known_error": "On 18 oxides and halides of Np and Pu in our tests, each left out of the fit of its elements' energies, it missed measured formation enthalpies by 0.04 eV per atom on average, but, partly against estimated enthalpies, it put some halides 0.05 to 0.27 too low."}, "notes": ["A learned potential took the relaxation's first steps, and DFT finished it. No distortion of lower symmetry was looked for, except any that an order of spins or orbitals brings, so the crystal may be unstable against one.", "The values with spin–orbit coupling rest on a further run, with no atom moved and the spins started along c. All the others leave it out.", "The hull is built from a list of measured and predicted phases of these elements, in the same method. Most of those were relaxed by a learned potential and then loosely by DFT, which in a few left the potential's cell as it was.", "The energies of the metals with a U, and of O₂, F₂ and Cl₂, each have a shift that is fitted to measured formation enthalpies.", "The density takes Pu's mass number as 244.", "A label such as Li1 counts that element's sites, in the structure's order.", "The formation energy is relative to bcc Li, hcp Mg, Pu's fitted energy and O₂'s fitted energy.", "Our list of phases has no other structure of this formula, so none was compared.", "The moments on plutonium are the spins alone, without the orbital moment, which opposes the spin and is usually as large or larger. The real moments on plutonium, and their order, may be quite different, or they may vanish.", "Plutonium has no stable isotope, so this crystal is radioactive.", "Its gap is called direct or indirect in the zone of the magnetic cell, which is twice as large as the crystal's primitive cell and folds its bands.", "The formation energy isn't corrected for spin–orbit coupling.", "In our tests on NpO₂ and PuO₂, the gap in r²SCAN+U was 0.9 to 1.4 eV too narrow (against the measured gaps in McCleskey et al., J. Appl. Phys. 113, 013515, 2013).", "r²SCAN+U can choose the wrong magnetic order, or give one to a crystal that really has none."], "caution": "Some of these results are doubtful; see the notes after them.", "values": {"formation_energy_eV_per_atom": -2.697, "energy_above_hull_meV_per_atom": 51, "band_gap_eV": 2.03, "gap_is_direct": false, "least_direct_gap_eV": 2.04, "density_g_per_cm3": 5.57, "volume_Å3_per_atom": 10.18, "magnetic_order": "antiferromagnetic", "kind_of_order_is_decided_in_this_method": true, "net_moment_μB_per_formula_unit": 0.0, "band_gap_with_spin_orbit_eV": 1.97, "dimensions_of_bonding": 3, "is_polar": false, "nearest_neighbours_Å": {"Li–O": 2.08, "Mg–O": 2.1, "Pu–O": 2.1}, "neighbours": {"Li1": "6 O (2 at 2.15 and 4 at 2.26 Å) [LiO₆ octahedron]", "Li2": "6 O (2 at 2.08, 2 at 2.16 and 2 at 2.43 Å) [LiO₆ octahedron, uneven bonds, angles 85 to 102°]", "Mg": "6 O (2 at 2.10 and 4 at 2.12 Å) [MgO₆ octahedron, angles 85 to 94°]", "Pu": "6 O (2 at 2.10 and 4 at 2.16 Å) [PuO₆ octahedron, angles 86 to 94°]", "O1": "1 Pu at 2.10 Å, 2 Mg at 2.12 Å and 3 Li (1 at 2.15 and 2 at 2.43 Å)", "O2": "3 Li (1 at 2.08, 1 at 2.16 and 1 at 2.26 Å), 2 Mg at 2.10 and 2.12 Å and 1 Pu at 2.16 Å"}, "shortest_distances_of_other_pairs_Å": {"Li–Li": 2.88, "Li–Mg": 2.91, "Mg–Mg": 3.07, "Li–Pu": 3.08, "Mg–Pu": 3.08}, "lowest_mixture_of_other_formulas": [{"formula": "Li3PuO4", "space_group": "I4/mmm", "share_of_atoms": 0.667, "formation_energy_eV_per_atom": -2.599, "structure_is_by_analogy": true}, {"formula": "MgO", "space_group": "Fm-3m", "share_of_atoms": 0.333, "formation_energy_eV_per_atom": -3.047, "structure_is_from": "the Materials Project"}], "energy_above_that_mixture_meV_per_atom": 51}, "structure": {"cell": {"a": 5.312, "b": 9.357, "c": 5.174, "beta": 108.19}, "sites": [["Li", "2a", 0, 0, 0], ["Li", "4g", 0, 0.309, 0], ["Mg", "4h", 0, 0.1673, 0.5], ["Pu", "2d", 0, 0.5, 0.5], ["O", "4i", 0.2343, 0, 0.728], ["O", "8j", 0.2416, 0.3312, 0.7347]], "relaxed_in": "r²SCAN+U (U = 1 eV on Pu)", "before_relaxation": {"source": "a calculated one from the Alexandria database", "space_group": "C2/m", "cell": {"a": 5.355, "b": 9.407, "c": 5.253, "beta": 108.53}, "sites": [["Li", "2a", 0, 0, 0], ["Li", "4g", 0, 0.3147, 0], ["Mg", "4h", 0, 0.1676, 0.5], ["Pu", "2d", 0, 0.5, 0.5], ["O", "4i", 0.2392, 0, 0.7276], ["O", "8j", 0.2423, 0.3324, 0.7343]]}}, "notes_on_the_results": {"notes": ["Through its 6 O, each Li shares edges with 6 Li, 4 Mg and 2 Pu, and corners with 4 Mg and 2 Pu. Through its 6 O, Mg shares edges with 6 Li, 3 Mg and 3 Pu, and corners with 6 Li. Through its 6 O, Pu shares edges with 6 Li and 6 Mg, and corners with 6 Li.", "Occupations of the f shells' natural orbitals, out of 1 for each spin, with U = 1 eV on Pu: Pu, majority 0.99 × 3, 0.35, 0.30, 0.29, 0.01 and minority 0.24, 0.21, 0.20, 0.08 × 2, 0.07, 0.01. These 5f orbitals are found without spin–orbit coupling, which would mix them, so the real states are combinations of them.", "The electrons with a U may settle in several states, and this is the lowest that a search found in this cell."]}, "run_times": {"relaxation_and_ground_state": ["The learned potential PET-OMat, first guess at the structure, which DFT may not use (12 atoms): 7 s on 4 vCPUs (AMD EPYC).", "r²SCAN+U single point, 10 runs: from 13 s (12 atoms, 60 k-points, light settings) to 2.0 min (24 atoms, 32 k-points, spin-polarised, light settings) on 4 vCPUs (Intel Xeon), summing to 10 min.", "r²SCAN+U single point, 6 runs (spin-polarised): from 22 s (24 atoms, 32 k-points, light settings) to 2.5 min (24 atoms, 168 k-points) on 16 vCPUs, summing to 6.3 min.", "r²SCAN+U search for the lowest filling of the orbitals, 2 runs (spin-polarised, light settings): 50 s (12 atoms, 3×3×3 k-mesh) and 52 s (24 atoms, 12 k-points) on 4 vCPUs (Intel Xeon).", "r²SCAN+U relaxation (12 atoms, 80 k-points, spin-polarised, 10 steps): 76 s on 16 vCPUs (Intel Xeon).", "r²SCAN+U single point with band energies, 3 runs (24 atoms, spin-polarised): from 37 s (30 k-points, bands at 14 k-points) to 87 s (144 k-points, bands at 144 k-points) on 16 vCPUs (Intel Xeon), summing to 2.9 min.", "r²SCAN+U+SOC single point with band energies (24 atoms, 30 k-points, bands at 14 k-points): 3.4 min on 16 vCPUs (Intel Xeon).", "Together these used 4.5 vCPU-hours."]}}